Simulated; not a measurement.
{"formula": "PtZn", "space_group": "P4/mmm", "property": "phonon-limited electrical resistivity", "method": {"name": "Harmonic phonons and their coupling to the electrons by linear response in PBEsol, with spin–orbit coupling, and then the Boltzmann equation, whose result our own script scales to the converged plasma energy", "program": "dft", "known_error": "In our tests on 16 heavy metals it gave 0.6 to 1.3 times the measured resistivities, and typically 0.85 times."}, "notes": ["The mesh of phonons stands for a supercell 12 Å wide. The electrons' smearing of 0.4 eV, with which the phonons were calculated, can hide a weak charge-density wave. For the sums over the Fermi surface, the phonons and their coupling were interpolated onto a much denser mesh.", "The resistivity that is given without an axis is the inverse of the conductivity's mean over directions, the mean free path is a mean too, and the plasma energy a root mean square.", "In our tests on 19 superconductors, which were without spin–orbit coupling, λ in PBEsol missed the value inferred from experiment by a factor of 1.4 on average.", "It's in PBEsol since the DFT code's linear response in r²SCAN doesn't take spin–orbit coupling."], "caution": "Some of these results are doubtful; see the notes after them.", "values": {"resistivity_300K_microohm_cm": 3.5, "resistivity_by_axis_300K_microohm_cm": {"a": 4.1, "c": 2.8}, "resistivity_rise_300K_percent_per_K": 0.35, "resistivity_77K_microohm_cm": 0.68, "resistivity_of_8nm_wire_along_best_of_three_axes_300K_microohm_cm": 13, "current_weighted_mean_free_path_300K_nm": 33, "drude_lifetime_300K_fs": 27, "electronic_thermal_conductivity_by_wiedemann_franz_300K_W_per_m_K": 210, "plasma_energy_eV": 7.1, "plasma_energy_by_axis_eV": {"a": 6.4, "c": 8.3}, "root_mean_square_fermi_speed_1e6_m_per_s": 1.1, "states_of_both_spins_at_fermi_level_per_eV_per_atom": 0.22, "electron_phonon_coupling_lambda": 0.15, "transport_electron_phonon_coupling": 0.16, "phonon_energy_below_which_half_of_the_transport_coupling_lies_meV": 12, "phonon_energy_below_which_half_of_the_resistivity_at_77K_lies_meV": 11}, "structure": {"cell": {"a": 2.855, "c": 3.471}, "sites": [["Pt", "1a", 0, 0, 0], ["Zn", "1d", 0.5, 0.5, 0.5]], "relaxed_in": "r²SCAN", "starting_structure": "a measured one from the Crystallography Open Database"}, "ground_state": {"method": "r²SCAN", "program": "dft", "energy_above_hull_meV_per_atom": 0, "magnetic_order": "none"}, "notes_on_the_results": {"notes": ["The values aren't for the structure given, but for the one to which it relaxes again in PBEsol without spin–orbit coupling, where its volume is 1.4% smaller.", "In μΩ cm, the resistivity is 1207 times the transport coupling, λ_tr, over the square of the plasma energy in eV, times 0.98 for how fully 300 K excites the phonons, and times 0.95 for the rest: the current favours the states that scatter least, and the bands change within kT of the Fermi level. The rise with temperature and the value at 77 K are by Ziman's formula, which at 77 K lay 10 to 80% above the full Boltzmann equation in our tests.", "The wire is a square one along c, the best of three directions at right angles, whose walls scatter every electron diffusely. Wires in other directions may differ: in our two tests on cubic metals, they gave up to 7% more in NiAl, and about twice as much in ReO₃.", "The mean free path isn't scaled to the converged plasma energy, and its convergence with the mesh for the Fermi surface wasn't checked. With an eighth of the points on the mesh for the Fermi surface, the resistivity comes out within 1%, and the wire's differs by 1%. The full mesh's density of states is within 3% of the converged one. The phonons' own mesh wasn't refined. At q = (0, 0, 0.5), q = (0.5, 0, 0), q = (0.5, 0, 0.5) and q = (0.5, 0.5, 0) in the reciprocal axes of the cell that is given, where a distortion would double the primitive cell, the phonons are merely interpolated, so an instability there could be missed.", "The remaining notes are on the crystal's structure and ground state.", "Learned potentials relaxed some other structures of this formula and put them higher, and DFT didn't calculate them, so one may still be lower."]}, "run_times": {"this_property": ["PBEsol single point (2 atoms, 288 k-points): 4 s on 4 vCPUs (AMD EPYC).", "PBEsol relaxation, 2 runs (2 atoms): 9 s (3,136 k-points, 6 steps) and 11 s (7,514 k-points, 4 steps) on 4 vCPUs (AMD EPYC).", "PBEsol+SOC DFPT electron–phonon coupling with its ground state, Boltzmann resistivity and Eliashberg equations (2 atoms, 1,458 k-points, 54-point q-mesh, 27,648-point fine k- and q-mesh): 19 min on 60 vCPUs (AMD EPYC).", "Together these used 19 vCPU-hours."]}}